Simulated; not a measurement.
{"material": "I4/mmm NbGa₃(101) on Pm-3m LaSn₃(100)", "family": "joints between two conductors", "design": {"substrate": "LaSn3", "film": "NbGa3", "fit": 1}, "method": "One abrupt interface between two stoichiometric slabs in vacuum, at 0 K, with the film strained to the substrate. Each crystal was relaxed beforehand in r²SCAN+rVV10 in VASP. The learned potential PET-MAD ranked its faces and endings, and with D3 chose the arrangement, and but for a ferromagnet set the film's thinning and inner displacements and each slab's far face, which DFT holds as they are. r²SCAN+rVV10 in our DFT code (PAW, 480 eV, dipole correction) relaxed up to 6 Å on each side of the interface, and the same atoms of each slab alone, for up to three pairs of endings. The values are those of the pair with the highest work of separation less what its two cuts cost in the potential.", "check_against_measurements": {"summary": "The works were compared with published values for 30 pairs. The 6 pairs of solid elements, whose values rest on estimated surface energies, were 0.27 J/m² off (root mean square), but the 24 of a metal on a carbide, nitride or boride, mostly measured as liquid drops and then raised by 28% (the median by which the solid metals' calculated surface energies exceed their liquids' measured surface tensions), were 1.3 J/m² too high on average, and their differences hardly beat predicting none (1.15 against 1.26 J/m²). The work functions of 41 faces, nearly all of elements, were 0.31 eV off, and 0.11 eV too low on average. Works between other compounds, and the distance, are unchecked. About a fifth of the library was added after this comparison: most of its magnets, ordered alloys and semimetals, every crystal of over 24 atoms, and those with Pr, Nd or a noble gas.", "properties": {"work of separation": {"bar": "missed, with an error in a change of 1.18 J/m², against a bar of 0.45 and 1.44 for predicting no change", "least_change_taken_as_resolved": "1.45 J/m²"}, "contact potential": {"bar": "missed, with an error in a change of 0.41 eV, against a bar of 0.30 and 0.82 for predicting no change", "least_change_taken_as_resolved": "0.45 eV"}}}, "known_limit": "Where a line on other endings gives only their values, their warnings weren't printed. Such an ending may have a field, charge in its bands, next to no gap or rearranged atoms, as about half of those in a test of junctions did.", "warnings": ["Nothing tests whether the two crystals would react, or whether this interface could be grown. Other faces, endings or oxygen contents can give very different values."], "substrate": {"formula": "LaSn3", "space_group": "Pm-3m", "lattice_lengths_A": [4.781, 4.781, 4.781], "face": "(100)", "cells_in_the_ending": 1, "outer_planes_before_relaxing": "Sn₂, LaSn at 2.4 Å", "bare_work_function_eV": 4.53}, "film": {"formula": "NbGa3", "space_group": "I4/mmm", "lattice_lengths_A": [3.779, 3.779, 8.69], "face": "(101)", "cells_in_the_ending": 1, "outer_planes_before_relaxing": "Ga, Nb at 0.9 Å, Ga at 1.7 Å, Ga at 2.6 Å", "bare_work_function_eV": 4.56}, "fit": "5 cells of NbGa₃(101) on 4 of LaSn₃(100), with [10-1] along [010], in 91.4 Å² and 128 atoms; the film is strained by +1.2% and +0.9% in the plane and −0.6% along its normal", "values": {"work_of_separation_J_per_m2": 2.24, "shortest_distance_across_A": 2.65, "contact_potential_eV": 0.02}, "standard_errors": {}, "definitions": {"work_of_separation_J_per_m2": "The energy to part the interface into two relaxed slabs, with the film still strained.", "shortest_distance_across_A": "The shortest distance between an atom of the substrate and one of the film.", "contact_potential_eV": "The film's work function less the substrate's, on the bare faces that join."}, "search": ["the learned potential PET-MAD, with D3's dispersion, relaxed 32 placings of 4 pairs of endings, and has a work of separation of 2.32 J/m² for this one", "LaSn₃ ends, before relaxing and in one cell of its face, in Sn₂, LaSn at 2.4 Å", "NbGa₃ ends, before relaxing and in one cell of its face, in Ga, Nb at 0.9 Å, Ga at 1.7 Å, Ga at 2.6 Å"], "other_endings": ["in the same DFT with LaSn₃ ending in LaSn, Sn₂ at 2.4 Å, which ranks 0.19 J/m² behind: contact potential +1.22 eV and work of separation 2.05 J/m²", "in the same DFT with LaSn₃ ending in LaSn, Sn₂ at 2.4 Å and NbGa₃ ending in Ga, Ga at 0.9 Å, Nb at 1.7 Å, Ga at 2.6 Å, which ranks 0.47 J/m² behind: contact potential +0.98 eV and work of separation 1.77 J/m²"], "bonding": "shortest distance across 2.65 Å (Ga–Sn, the film's atom first); contacts within 1.17 times their covalent radii and 0.7 Å of both atoms' shortest: Ga–Sn 15.3 per nm² at 2.65–3.05 Å, Nb–Sn 12.0 per nm² at 2.80–3.14 Å", "structure": {"cell_A": [[-9.562, 0.0, 0.0], [-4.781, -9.562, 0.0], [0.0, 0.0, 40.32]], "symbols": "La Sn Sn Sn La Sn Sn Sn La Sn Sn Sn La Sn Sn Sn La Sn Sn Sn La Sn Sn Sn La Sn Sn Sn La Sn Sn Sn La Sn Sn Sn La Sn Sn Sn La Sn Sn Sn La Sn Sn Sn Ga Ga Nb Ga Ga Ga Nb Ga Ga Ga Nb Ga Ga Ga Nb Ga Ga Ga Nb Ga Ga Ga Nb Ga Ga Ga Nb Ga Ga Ga Nb Ga Ga Ga Nb Ga Ga Ga Nb Ga Ga Ga Nb Ga Ga Ga Nb Ga Ga Ga Nb Ga Ga Ga Nb Ga Ga Ga Nb Ga Ga Ga Nb Ga Ga Ga Nb Ga Ga Ga Nb Ga Ga Ga Nb Ga Ga Ga Nb Ga", "substrate_atoms": 48, "positions_from_the_learned_potential_A": [[-9.57, -4.78, 7.02], [-7.18, -2.39, 7.02], [-9.56, -2.39, 9.28], [-7.17, -4.78, 9.27], [-9.56, -4.78, 11.61], [-7.17, -2.39, 11.61], [-9.56, -2.39, 14.0], [-7.17, -4.78, 14.0], [-9.72, -4.78, 16.5], [-7.21, -2.5, 16.24], [-9.29, -2.77, 19.18], [-6.89, -4.79, 18.62], [-4.79, -4.78, 7.02], [-2.4, -2.39, 7.02], [-4.78, -2.39, 9.28], [-2.39, -4.78, 9.27], [-4.78, -4.78, 11.61], [-2.39, -2.39, 11.61], [-4.78, -2.39, 14.0], [-2.39, -4.78, 14.0], [-4.75, -4.78, 16.21], [-2.44, -2.36, 16.29], [-3.97, -1.67, 19.0], [-3.54, -4.79, 19.15], [-9.57, -9.56, 7.02], [-7.18, -7.17, 7.02], [-9.56, -7.17, 9.28], [-7.17, -9.56, 9.27], [-4.78, 0.0, 11.61], [-7.17, -7.17, 11.61], [-9.56, -7.17, 14.0], [-2.39, 0.0, 14.0], [-9.57, -9.51, 16.35], [-7.2, -7.07, 16.24], [-9.29, -6.82, 19.18], [-6.95, -8.79, 18.69], [-4.79, -9.56, 7.02], [-11.97, -7.17, 7.02], [-4.78, -7.17, 9.28], [-11.95, -9.56, 9.27], [0.0, 0.0, 11.61], [-11.95, -7.17, 11.61], [-4.78, -7.17, 14.0], [-7.17, 0.0, 14.0], [-9.57, -0.04, 16.34], [-12.0, -7.19, 16.29], [-3.97, -7.9, 19.0], [-6.96, -0.79, 18.69], [-2.43, -2.89, 33.3], [-0.76, -0.97, 32.67], [-8.47, -2.89, 31.71], [-1.66, -2.88, 30.79], [-9.2, -0.97, 30.0], [-2.43, -0.97, 29.12], [-9.99, -2.88, 28.25], [-3.2, -2.88, 27.39], [-1.18, -0.97, 26.53], [-8.73, -2.88, 25.68], [-1.94, -2.87, 24.84], [-9.49, -0.96, 23.96], [-2.69, -0.95, 23.09], [-10.2, -2.91, 22.27], [-8.2, -4.79, 21.33], [-1.44, -1.04, 20.63], [-7.21, -0.98, 33.3], [-10.33, -8.62, 32.67], [-3.69, -0.97, 31.71], [-6.44, -0.97, 30.79], [-9.2, -8.62, 30.0], [-12.0, -8.62, 29.12], [-5.2, -0.97, 28.25], [-7.98, -0.97, 27.39], [-10.74, -8.62, 26.53], [-3.96, -0.98, 25.68], [-6.73, -0.97, 24.82], [-9.49, -8.63, 23.96], [-12.25, -8.64, 23.09], [-5.41, -0.95, 22.19], [-3.43, -2.91, 21.47], [-11.0, -8.55, 20.62], [-7.21, -8.63, 33.3], [-5.55, -6.71, 32.67], [-13.25, -8.62, 31.71], [-6.44, -8.62, 30.79], [-4.42, -6.71, 30.0], [-7.21, -6.71, 29.12], [-5.2, -8.62, 28.25], [-7.98, -8.62, 27.39], [-5.96, -6.71, 26.53], [-13.52, -8.62, 25.68], [-6.73, -8.62, 24.82], [-4.72, -6.71, 23.96], [-7.44, -6.7, 23.06], [-5.41, -8.64, 22.19], [-8.21, -1.0, 21.37], [-6.18, -6.7, 20.59], [-11.99, -6.71, 33.3], [-10.33, -4.8, 32.67], [-8.47, -6.71, 31.71], [-11.22, -6.71, 30.79], [-9.2, -4.8, 30.0], [-2.43, -4.79, 29.12], [-9.99, -6.71, 28.25], [-12.76, -6.71, 27.39], [-10.74, -4.8, 26.53], [-8.73, -6.72, 25.68], [-11.5, -6.72, 24.84], [-9.46, -4.8, 23.98], [-2.64, -4.8, 23.14], [-10.2, -6.69, 22.27], [-8.21, -8.58, 21.37], [-10.88, -4.8, 20.59], [-7.21, -4.8, 33.3], [-5.55, -2.88, 32.67], [-3.69, -4.8, 31.71], [-6.44, -4.79, 30.79], [-4.42, -2.88, 30.0], [-7.21, -2.88, 29.12], [-5.2, -4.8, 28.25], [-7.98, -4.79, 27.39], [-5.96, -2.89, 26.53], [-3.95, -4.79, 25.68], [-6.74, -4.8, 24.83], [-4.72, -2.88, 23.96], [-7.44, -2.89, 23.07], [-5.4, -4.79, 22.23], [-3.43, -6.68, 21.47], [-6.18, -2.88, 20.59]], "relaxed_positions_A": [[-9.57, -4.78, 7.02], [-7.18, -2.39, 7.02], [-9.56, -2.39, 9.28], [-7.17, -4.78, 9.27], [-9.56, -4.78, 11.61], [-7.17, -2.39, 11.61], [-9.56, -2.39, 14.0], [-7.17, -4.78, 14.0], [-9.62, -4.78, 16.54], [-7.18, -2.45, 16.24], [-9.27, -2.77, 19.28], [-6.88, -4.78, 18.71], [-4.79, -4.78, 7.02], [-2.4, -2.39, 7.02], [-4.78, -2.39, 9.28], [-2.39, -4.78, 9.27], [-4.78, -4.78, 11.61], [-2.39, -2.39, 11.61], [-4.78, -2.39, 14.0], [-2.39, -4.78, 14.0], [-4.77, -4.78, 16.24], [-2.41, -2.39, 16.26], [-3.96, -1.65, 19.1], [-3.48, -4.8, 19.18], [-9.57, -9.56, 7.02], [-7.18, -7.17, 7.02], [-9.56, -7.17, 9.28], [-7.17, -9.56, 9.27], [-4.78, 0.0, 11.61], [-7.17, -7.17, 11.61], [-9.56, -7.17, 14.0], [-2.39, 0.0, 14.0], [-9.54, -9.54, 16.39], [-7.17, -7.12, 16.23], [-9.27, -6.79, 19.29], [-6.96, -8.77, 18.76], [-4.79, -9.56, 7.02], [-11.97, -7.17, 7.02], [-4.78, -7.17, 9.28], [-11.95, -9.56, 9.27], [0.0, 0.0, 11.61], [-11.95, -7.17, 11.61], [-4.78, -7.17, 14.0], [-7.17, 0.0, 14.0], [-9.55, -0.03, 16.4], [-11.97, -7.18, 16.27], [-3.99, -7.93, 19.1], [-6.95, -0.79, 18.76], [-2.44, -2.89, 33.41], [-0.78, -0.97, 32.78], [-8.48, -2.88, 31.82], [-1.67, -2.88, 30.9], [-9.22, -0.97, 30.11], [-2.45, -0.97, 29.23], [-10.0, -2.88, 28.36], [-3.21, -2.88, 27.5], [-1.19, -0.97, 26.64], [-8.74, -2.87, 25.77], [-1.95, -2.87, 24.94], [-9.5, -0.95, 24.06], [-2.7, -0.95, 23.18], [-10.21, -2.89, 22.36], [-8.2, -4.79, 21.42], [-1.45, -1.03, 20.71], [-7.22, -0.97, 33.41], [-10.34, -8.62, 32.78], [-3.7, -0.97, 31.82], [-6.45, -0.97, 30.9], [-9.22, -8.62, 30.11], [-12.01, -8.62, 29.23], [-5.22, -0.97, 28.36], [-7.99, -0.97, 27.5], [-10.76, -8.62, 26.64], [-3.97, -0.98, 25.77], [-6.74, -0.97, 24.92], [-9.5, -8.64, 24.06], [-12.25, -8.64, 23.18], [-5.41, -0.95, 22.26], [-3.42, -2.91, 21.53], [-11.01, -8.56, 20.7], [-7.22, -8.62, 33.41], [-5.56, -6.71, 32.78], [-13.27, -8.62, 31.82], [-6.45, -8.62, 30.9], [-4.44, -6.71, 30.11], [-7.23, -6.7, 29.23], [-5.22, -8.62, 28.36], [-7.99, -8.62, 27.5], [-5.97, -6.71, 26.64], [-13.54, -8.61, 25.77], [-6.74, -8.61, 24.93], [-4.73, -6.71, 24.04], [-7.44, -6.7, 23.15], [-5.41, -8.63, 22.27], [-8.22, -1.0, 21.46], [-6.2, -6.71, 20.65], [-12.0, -6.71, 33.41], [-10.34, -4.79, 32.78], [-8.48, -6.71, 31.82], [-11.23, -6.7, 30.9], [-9.22, -4.79, 30.11], [-2.45, -4.79, 29.23], [-10.0, -6.71, 28.36], [-12.77, -6.7, 27.5], [-10.76, -4.79, 26.64], [-8.74, -6.71, 25.77], [-11.51, -6.72, 24.94], [-9.48, -4.79, 24.07], [-2.65, -4.79, 23.22], [-10.21, -6.7, 22.36], [-8.21, -8.58, 21.47], [-10.89, -4.8, 20.72], [-7.22, -4.8, 33.41], [-5.56, -2.88, 32.78], [-3.7, -4.79, 31.82], [-6.45, -4.79, 30.9], [-4.44, -2.88, 30.11], [-7.23, -2.88, 29.23], [-5.22, -4.79, 28.36], [-7.99, -4.79, 27.5], [-5.97, -2.88, 26.64], [-3.97, -4.79, 25.77], [-6.74, -4.79, 24.91], [-4.72, -2.88, 24.04], [-7.44, -2.88, 23.15], [-5.39, -4.79, 22.27], [-3.42, -6.68, 21.54], [-6.2, -2.88, 20.64]], "largest_force_eV_per_A": 0.019}, "run_times": ["structure search with the learned potential PET-MAD and D3 (128 atoms): 184 s on 16 vCPUs (AMD EPYC).", "r²SCAN+rVV10 relaxation of a slab in our DFT code, 7 runs (48 to 128 atoms): 64 to 275 s each on 16 vCPUs (AMD EPYC, Intel Xeon).", "r²SCAN+rVV10 single point of a slab in our DFT code, 3 runs (128 atoms): 173 to 571 s each on 60 vCPUs (AMD EPYC, Intel Xeon).", "r²SCAN+rVV10 single point of a slab in our DFT code, 4 runs (48 to 80 atoms): 65 to 121 s each on 16 vCPUs (AMD EPYC, Intel Xeon)."]}